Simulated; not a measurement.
{"series": "The ions of MCp(OH)2, in the gas", "what_changes": "the central atom, M", "about": "These values are gathered from the members' own records, and the series may have further members that aren't given here. A pair of members is compared in the methods that have both. The methods disagree on it if two put it in opposite orders, each by more than any stated margin, and it's otherwise too close to tell if one is within that margin. Signs are counted likewise. A percentage is null where the mean size is within the margin. Agreement between methods doesn't show that they're right.", "quantities": [{"quantity": "the vertical ionisation energy, in eV", "methods_and_checks": ["Single points in PySCF, in a triple-zeta basis with diffuse functions (quadruple zeta for CCSD(T)), on ωB97X-D3(BJ) structures, with a shared spin–orbit shift and, unless the value is vertical, zero-point energy. A member may never have been made. The check that follows covers only the members that are marked as within it. On 24 measured vertical ionisation energies of transition metals' compounds (d⁰ and d¹⁰ halides and oxides, metallocenes and two carbonyls), ωB97M-V is off by a mean of 0.22 eV (2.3%), which passes the limit of 5% that was set beforehand, as do its trends."], "members": [{"member": "TiCp(OH)2", "ωB97M-V": 7.02, "PBE0-D3(BJ)": 6.9, "r²SCAN-D4": 6.68, "B2GP-PLYP-D3(BJ)": 6.69, "CCSD(T)": 6.81}, {"member": "ZrCp(OH)2", "ωB97M-V": 5.97, "PBE0-D3(BJ)": 6.0, "r²SCAN-D4": 6.02, "B2GP-PLYP-D3(BJ)": 5.96, "CCSD(T)": 6.03}, {"member": "HfCp(OH)2", "ωB97M-V": 5.9, "PBE0-D3(BJ)": 5.96, "r²SCAN-D4": 6.05, "B2GP-PLYP-D3(BJ)": 5.9, "CCSD(T)": 5.94}, {"member": "MoCp(OH)2", "note": "The methods disagree on the spin of MoCp(OH)2: the quartet is lower in PBE0-D3(BJ) and r²SCAN-D4, by up to 0.10 eV. The relaxed MoCp(OH)2 is taken as the doublet in every method.", "ωB97M-V": 6.5, "PBE0-D3(BJ)": 6.28, "r²SCAN-D4": 6.19, "B2GP-PLYP-D3(BJ)": 6.32, "CCSD(T)": 6.45}], "agreement": {"margin": 0.05, "all methods": {"on_each_member's_sign": {"agree": 4, "disagree": 0}, "on_each_pair's_order": {"agree": 5, "disagree": 0, "too_close_to_tell": 1}}, "PBE0-D3(BJ) against ωB97M-V": {"on_each_member's_sign": {"agree": 4, "disagree": 0}, "on_each_pair's_order": {"agree": 5, "disagree": 0, "too_close_to_tell": 1}, "mean_difference": -0.0625, "mean_absolute_difference_as_percent_of_the_mean_size": 1.7, "mean_absolute_difference_in_changes_between_members_as_percent_of_their_mean_size": 25.4}, "r²SCAN-D4 against ωB97M-V": {"on_each_member's_sign": {"agree": 4, "disagree": 0}, "on_each_pair's_order": {"agree": 5, "disagree": 0, "too_close_to_tell": 1}, "mean_difference": -0.113, "mean_absolute_difference_as_percent_of_the_mean_size": 3.3, "mean_absolute_difference_in_changes_between_members_as_percent_of_their_mean_size": 47.0}, "B2GP-PLYP-D3(BJ) against ωB97M-V": {"on_each_member's_sign": {"agree": 4, "disagree": 0}, "on_each_pair's_order": {"agree": 6, "disagree": 0}, "mean_difference": -0.13, "mean_absolute_difference_as_percent_of_the_mean_size": 2.0, "mean_absolute_difference_in_changes_between_members_as_percent_of_their_mean_size": 29.8}, "CCSD(T) against ωB97M-V": {"on_each_member's_sign": {"agree": 4, "disagree": 0}, "on_each_pair's_order": {"agree": 6, "disagree": 0}, "mean_difference": -0.04, "mean_absolute_difference_as_percent_of_the_mean_size": 1.4, "mean_absolute_difference_in_changes_between_members_as_percent_of_their_mean_size": 23.1}}}, {"quantity": "the adiabatic ionisation energy, in eV", "methods_and_checks": ["Single points in PySCF, in a triple-zeta basis with diffuse functions (quadruple zeta for CCSD(T)), on ωB97X-D3(BJ) structures, with a shared spin–orbit shift and, unless the value is vertical, zero-point energy. A member may never have been made. Each ion has the lowest form that any start reached. Other isomers weren't searched for, and may lie lower. The check that follows covers only the members that are marked as within it. On 23 measured adiabatic ionisation energies of transition metals' compounds (small oxides, carbonyls, Cp compounds and three monofluorides), ωB97M-V is off by a mean of 0.22 eV (2.9%), which passes the limit of 5% that was set beforehand, as do its trends."], "members": [{"member": "TiCp(OH)2", "ωB97M-V": 6.86, "PBE0-D3(BJ)": 6.74, "r²SCAN-D4": 6.58, "B2GP-PLYP-D3(BJ)": 6.58, "CCSD(T)": 6.67}, {"member": "ZrCp(OH)2", "ωB97M-V": 5.91, "PBE0-D3(BJ)": 5.92, "r²SCAN-D4": 5.98, "B2GP-PLYP-D3(BJ)": 5.91, "CCSD(T)": 5.97}, {"member": "HfCp(OH)2", "ωB97M-V": 5.81, "PBE0-D3(BJ)": 5.86, "r²SCAN-D4": 5.95, "B2GP-PLYP-D3(BJ)": 5.84, "CCSD(T)": 5.89}, {"member": "MoCp(OH)2", "note": "The methods disagree on the spin of MoCp(OH)2: the quartet is lower in PBE0-D3(BJ) and r²SCAN-D4, by up to 0.10 eV. The relaxed MoCp(OH)2 is taken as the doublet in every method. The methods disagree on the spin of MoCp(OH)2⁺: the triplet is lower in r²SCAN-D4, by up to 0.03 eV. The relaxed MoCp(OH)2⁺ is taken as the singlet in every method.", "ωB97M-V": 6.23, "PBE0-D3(BJ)": 6.24, "r²SCAN-D4": 6.2, "B2GP-PLYP-D3(BJ)": 6.08, "CCSD(T)": 6.18}], "agreement": {"margin": 0.05, "all methods": {"on_each_member's_sign": {"agree": 4, "disagree": 0}, "on_each_pair's_order": {"agree": 5, "disagree": 0, "too_close_to_tell": 1}}, "PBE0-D3(BJ) against ωB97M-V": {"on_each_member's_sign": {"agree": 4, "disagree": 0}, "on_each_pair's_order": {"agree": 6, "disagree": 0}, "mean_difference": -0.0125, "mean_absolute_difference_as_percent_of_the_mean_size": 0.8, "mean_absolute_difference_in_changes_between_members_as_percent_of_their_mean_size": 14.7}, "r²SCAN-D4 against ωB97M-V": {"on_each_member's_sign": {"agree": 4, "disagree": 0}, "on_each_pair's_order": {"agree": 5, "disagree": 0, "too_close_to_tell": 1}, "mean_difference": -0.025, "mean_absolute_difference_as_percent_of_the_mean_size": 2.1, "mean_absolute_difference_in_changes_between_members_as_percent_of_their_mean_size": 39.2}, "B2GP-PLYP-D3(BJ) against ωB97M-V": {"on_each_member's_sign": {"agree": 4, "disagree": 0}, "on_each_pair's_order": {"agree": 6, "disagree": 0}, "mean_difference": -0.1, "mean_absolute_difference_as_percent_of_the_mean_size": 1.9, "mean_absolute_difference_in_changes_between_members_as_percent_of_their_mean_size": 31.1}, "CCSD(T) against ωB97M-V": {"on_each_member's_sign": {"agree": 4, "disagree": 0}, "on_each_pair's_order": {"agree": 6, "disagree": 0}, "mean_difference": -0.025, "mean_absolute_difference_as_percent_of_the_mean_size": 1.5, "mean_absolute_difference_in_changes_between_members_as_percent_of_their_mean_size": 26.5}}}, {"quantity": "the adiabatic electron affinity, in eV", "methods_and_checks": ["Single points in PySCF, in a triple-zeta basis with diffuse functions (quadruple zeta for CCSD(T)), on ωB97X-D3(BJ) structures, with a shared spin–orbit shift and, unless the value is vertical, zero-point energy. A member may never have been made. Each ion has the lowest form that any start reached. Other isomers weren't searched for, and may lie lower. The check that follows covers only the members that are marked as within it. On 36 measured adiabatic electron affinities of transition metals' compounds (mostly oxides and carbonyls, with only two halides), ωB97M-V is off by a mean of 0.20 eV (9.8%), which passes the limit of 12% that was set beforehand, as do its trends."], "members": [{"member": "TiCp(OH)2", "note": "The singlet of TiCp(OH)2⁻ lies too close to its triplet to be sure of its spin.", "ωB97M-V": 0.01, "PBE0-D3(BJ)": 0.0, "r²SCAN-D4": -0.01, "B2GP-PLYP-D3(BJ)": -0.1, "CCSD(T)": -0.09}, {"member": "ZrCp(OH)2", "note": "The lowest form found of ZrCp(OH)2⁻ doesn't hold its electron in ωB97M-V."}, {"member": "HfCp(OH)2", "ωB97M-V": 0.06, "PBE0-D3(BJ)": 0.08, "r²SCAN-D4": 0.06, "B2GP-PLYP-D3(BJ)": 0.17, "CCSD(T)": 0.25}, {"member": "MoCp(OH)2", "note": "The methods disagree on the spin of MoCp(OH)2: the quartet is lower in PBE0-D3(BJ) and r²SCAN-D4, by up to 0.10 eV. The relaxed MoCp(OH)2 is taken as the doublet in every method.", "ωB97M-V": 0.78, "PBE0-D3(BJ)": 0.81, "r²SCAN-D4": 0.82, "B2GP-PLYP-D3(BJ)": 0.86, "CCSD(T)": 0.9}], "agreement": {"margin": 0.05, "all methods": {"on_each_member's_sign": {"agree": 2, "disagree": 0, "too_close_to_tell": 1}, "on_each_pair's_order": {"agree": 2, "disagree": 0, "too_close_to_tell": 1}}, "PBE0-D3(BJ) against ωB97M-V": {"on_each_member's_sign": {"agree": 2, "disagree": 0, "too_close_to_tell": 1}, "on_each_pair's_order": {"agree": 2, "disagree": 0, "too_close_to_tell": 1}, "mean_difference": 0.0133, "mean_absolute_difference_as_percent_of_the_mean_size": 7.1, "mean_absolute_difference_in_changes_between_members_as_percent_of_their_mean_size": 5.2}, "r²SCAN-D4 against ωB97M-V": {"on_each_member's_sign": {"agree": 2, "disagree": 0, "too_close_to_tell": 1}, "on_each_pair's_order": {"agree": 2, "disagree": 0, "too_close_to_tell": 1}, "mean_difference": 0.00667, "mean_absolute_difference_as_percent_of_the_mean_size": 7.1, "mean_absolute_difference_in_changes_between_members_as_percent_of_their_mean_size": 7.8}, "B2GP-PLYP-D3(BJ) against ωB97M-V": {"on_each_member's_sign": {"agree": 2, "disagree": 0, "too_close_to_tell": 1}, "on_each_pair's_order": {"agree": 2, "disagree": 0, "too_close_to_tell": 1}, "mean_difference": 0.0267, "mean_absolute_difference_as_percent_of_the_mean_size": 35.3, "mean_absolute_difference_in_changes_between_members_as_percent_of_their_mean_size": 28.6}, "CCSD(T) against ωB97M-V": {"on_each_member's_sign": {"agree": 2, "disagree": 0, "too_close_to_tell": 1}, "on_each_pair's_order": {"agree": 2, "disagree": 0, "too_close_to_tell": 1}, "mean_difference": 0.07, "mean_absolute_difference_as_percent_of_the_mean_size": 48.2, "mean_absolute_difference_in_changes_between_members_as_percent_of_their_mean_size": 37.7}}}, {"quantity": "the peak of the total cross section for ionisation by electrons, in Å²", "methods_and_checks": ["The binary-encounter-Bethe (BEB) model, on PySCF's Hartree–Fock orbitals with its threshold moved to DFT's ionisation energy, or on G₀W₀'s levels from ωB97X-D3(BJ). Both have core potentials beyond Ne. On 1 measured peak cross section of a transition metal's compound, BEB on Hartree–Fock's levels is off by 0.30 Å² (2.0%), but that is too few to judge."], "members": [{"member": "TiCp(OH)2", "BEB on Hartree–Fock's levels": 17.4, "BEB on G₀W₀'s levels": 20.0}, {"member": "ZrCp(OH)2", "BEB on Hartree–Fock's levels": 18.9, "BEB on G₀W₀'s levels": 21.8}, {"member": "HfCp(OH)2", "BEB on Hartree–Fock's levels": 18.8, "BEB on G₀W₀'s levels": 21.7}, {"member": "MoCp(OH)2", "note": "The methods disagree on the spin of MoCp(OH)2: the quartet is lower in PBE0-D3(BJ) and r²SCAN-D4, by up to 0.10 eV. The relaxed MoCp(OH)2 is taken as the doublet in every method.", "BEB on Hartree–Fock's levels": 19.0, "BEB on G₀W₀'s levels": 22.8}], "agreement": {"BEB on G₀W₀'s levels against BEB on Hartree–Fock's levels": {"on_each_member's_sign": {"agree": 4, "disagree": 0}, "on_each_pair's_order": {"agree": 6, "disagree": 0}, "mean_difference": 3.05, "mean_absolute_difference_as_percent_of_the_mean_size": 16.5, "mean_absolute_difference_in_changes_between_members_as_percent_of_their_mean_size": 73.5}}}, {"quantity": "the mean static electronic polarisability, in Å³", "methods_and_checks": ["ωB97M-V without its VV10 term, in PySCF, with all electrons in x2c-TZVPPall and diffuse functions. The polarisability is the electronic part alone, from the dipole in small static fields. The check that follows covers only the members that are marked as within it. On 16 measured polarisabilities (of hydrides, halides, three metallocenes and OsO4), ωB97M-V is off by a mean of 0.31 Å³ (3.6%), which passes the limit of 6% that was set beforehand, as do its trends."], "members": [{"member": "TiCp(OH)2", "ωB97M-V": 13.6}, {"member": "ZrCp(OH)2", "ωB97M-V": 15.5}, {"member": "HfCp(OH)2", "ωB97M-V": 15.6}, {"member": "MoCp(OH)2", "note": "The methods disagree on the spin of MoCp(OH)2: the quartet is lower in PBE0-D3(BJ) and r²SCAN-D4, by up to 0.10 eV. The relaxed MoCp(OH)2 is taken as the doublet in every method.", "ωB97M-V": 14.8}]}]}